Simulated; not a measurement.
{"formula": "Gd2YMg3AgAu2", "space_group": "Amm2", "property": "Bader charges", "method": {"name": "r²SCAN, with Bader's analysis of the density", "program": "our DFT code", "known_error": "In our tests on over 100 crystals, our DFT code's and VASP's mean charges of an element differed by 0.01 e in the median, and by about 0.3 e at most, in perchlorates, where our DFT code's match a calculation with all the electrons."}, "notes": ["A Bader charge is not an oxidation state: in a salt it's usually smaller, and in an alloy it also counts how the atoms share the space.", "Our own script averages the atoms' charges, and gives any maximum of the density on a bond between two like atoms of a non-metal or metalloid to those atoms.", "Electrons between the atoms, as in an electride, count as an atom's unless the density has a maximum there.", "The values leave out spin–orbit coupling.", "The remaining notes are on the crystal's structure and ground state.", "r²SCAN can choose the wrong magnetic order in a metal."], "structure": {"cell": {"a": 4.074, "b": 13.284, "c": 7.709}, "sites": [["Gd", "4d", 0, 0.2082, 0], ["Y", "2a", 0, 0, 0.3765], ["Mg", "2b", 0.5, 0, 0.04], ["Mg", "4e", 0.5, 0.1228, 0.6678], ["Ag", "2a", 0, 0, 0.7923], ["Au", "4e", 0.5, 0.1659, 0.293]], "relaxed_in": "r²SCAN", "starting_structure": "a calculated one from the Open Quantum Materials Database"}, "values": {"mean_charges_e": {"Gd": 1.42, "Y": 1.63, "Mg": 1.3, "Ag": -3.0, "Au": -2.7}, "mean_basin_volumes_Å3": {"Gd": 20.3, "Y": 17.6, "Mg": 8.8, "Ag": 43.7, "Au": 40.1}}, "ground_state": {"method": "r²SCAN", "program": "our DFT code", "energy_above_hull_meV_per_atom": 0, "magnetic_order": "antiferromagnetic"}, "run_times": {"this_property": ["Our DFT code, r²SCAN single point with Bader charges (18 atoms, 240 k-points, spin-polarised): 2.4 min on 16 vCPUs (Intel Xeon)."]}}